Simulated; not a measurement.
{"formula": "Pb2Cu(BO3)2", "space_group": "P2_1/c", "property": "orbital make-up of the electronic states", "method": {"name": "r²SCAN+U (U = 3 eV on Cu), with Löwdin's projections of the states", "program": "our DFT code", "known_error": "In our tests on eleven compounds of Cr to Ni, VASP's U, which acts on other orbitals than our DFT code's, gave the d states 1 to 9 points more of the valence edge, in one made the lowest empty state another band's, and moved the d states' centre up by up to 0.4 eV and the anion's p down by up to 0.6 in the five where those were compared, while another choice of orbitals often changes a share by 10 to 60% of itself."}, "notes": ["Our DFT code projects the states on free atoms' orbitals, made orthogonal by Löwdin's method, and our own script averages over energy, so counts and shares are approximate.", "A shell's centre is the mean energy of the middle 80% of its filled states, over all its element's atoms, and its marks are the means around their 10% and 90% points. Its count includes its share of the bonds, so a formally empty shell has one too.", "What a shell has below the lowest energy that is counted, as in the 2s bands of N, O and F, is left out, so its count can be short.", "Energies are from the valence-band top, and states are counted down to −12 eV, or −17 for Pb 6s. A shell may have gaps between its marks, so its centre is a mean and needn't be a level. Weight in a distant band can pull a mark far out, and the centre too.", "The U lowers the filled states of the shell that it acts on and raises the empty ones, so these figures depend on its size.", "The shares of the highest filled and the lowest empty state are means over any states that are degenerate with them. Those within 0.3 eV can differ, since a flatter band nearby can outweigh that state.", "The rest of the states lies in shells that aren't named, such as most elements' outer s, or in no orbital, as between the atoms. Most metals' empty p shells aren't projected on, so their neighbours' counts and shares take in part of that weight.", "These states are calculated without spin–orbit coupling, which would split Pb 6p.", "The remaining notes are on the crystal's structure and ground state.", "In our tests on ten oxides and oxychlorides of divalent Cu, the gap in r²SCAN with a U missed measured ones by 0.4 eV on average, and was from 1.0 too narrow to 0.4 too wide.", "r²SCAN+U can choose the wrong magnetic order, or give one to a crystal that really has none.", "Where Cu is beyond divalent, the gap and the moments can be false: r²SCAN with a U gave both to LaCuO₃, whose films are paramagnetic metals (Wang et al., arXiv:2504.07369, 2025)."], "caution": "The crystal's structure or ground state is in some doubt; see the notes after the results.", "values": {"filled_shells": {"Pb 6s": {"electrons_per_atom": 1.9, "centre_eV": -5.41, "lower_mark_eV": -7.6, "upper_mark_eV": -0.5}, "Pb 6p": {"electrons_per_atom": 0.9, "centre_eV": -3.2, "lower_mark_eV": -6.0, "upper_mark_eV": -1.0}, "Cu 3d": {"electrons_per_atom": 9.2, "centre_eV": -3.6, "lower_mark_eV": -5.9, "upper_mark_eV": -1.9}, "B 2p": {"electrons_per_atom": 1.0, "centre_eV": -4.79, "lower_mark_eV": -6.8, "upper_mark_eV": -2.7}, "O 2p": {"electrons_per_atom": 5.0, "centre_eV": -3.22, "lower_mark_eV": -6.5, "upper_mark_eV": -0.8}}, "shares_within_0.3_eV_of_the_valence_band_top_percent": {"O 2p": 71, "Pb 6s": 15, "Cu 3d": 8, "Pb 6p": 3, "B 2p": 1, "the rest": 2}, "shares_within_0.3_eV_of_the_conduction_band_bottom_percent": {"Cu 3d": 63, "O 2p": 28, "Pb 6p": 2, "B 2p": 2, "the rest": 6}, "shares_of_the_highest_filled_state_percent": {"O 2p": 77, "Cu 3d": 14, "Pb 6s": 4, "Pb 6p": 1, "B 2p": 1, "the rest": 2}, "shares_of_the_lowest_empty_state_percent": {"Cu 3d": 65, "O 2p": 23, "B 2p": 3, "Pb 6p": 2, "the rest": 6}, "other_spins_edge_below_the_valence_band_top_eV": 0.05, "other_spins_edge_above_the_conduction_band_bottom_eV": 1.43, "top_and_bottom_have_opposite_spins": true}, "structure": {"cell": {"a": 5.656, "b": 8.805, "c": 6.204, "beta": 115.32}, "sites": [["Pb", "4e", 0.3065, 0.1086, 0.6609], ["Cu", "2a", 0, 0, 0], ["B", "4e", 0.2354, 0.7487, 0.8433], ["O", "4e", 0.0095, 0.6812, 0.3206], ["O", "4e", 0.2366, 0.5948, 0.7931], ["O", "4e", 0.4721, 0.6776, 0.4151]], "relaxed_in": "r²SCAN+U (U = 3 eV on Cu)", "starting_structure": "a calculated one from the Materials Project"}, "ground_state": {"method": "r²SCAN+U", "program": "our DFT code", "energy_above_hull_meV_per_atom": 0, "magnetic_order": "ferromagnetic", "kind_of_order_is_decided_in_this_method": false}, "notes_on_the_results": {"notes": ["The remaining notes are on the crystal's structure and ground state.", "The magnetic order is undecided, since the lowest states are too close to rank with confidence.", "The gap depends on the order: in r²SCAN+U and on the same k-points, another state, with opposed spins and no net moment, has a gap that is 0.19 eV wider.", "The electrons with a U may settle in several states, and this is the lowest that a search found in this cell."]}, "run_times": {"this_property": ["Our DFT code, r²SCAN+U single point with density of states (22 atoms, 75 k-points, 770-point k-mesh for the density of states, spin-polarised): 87 s on 16 vCPUs (AMD EPYC)."]}}